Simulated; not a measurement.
{"formula": "CaC2O4", "space_group": "C2/m", "property": "orbital make-up of the electronic states", "method": {"name": "r²SCAN, with Löwdin's projections of the states", "program": "our DFT code", "known_error": "In our tests on 61 crystals, our DFT code and VASP agreed within 0.05 eV on a centre and 1 point on a share nine times in ten, but another choice of orbitals often changes a share by 10 to 60% of itself, and typically moves a centre by 0.1 eV, or by 0.3 for an early metal's d and 0.7 for a metal's p."}, "notes": ["Our DFT code projects the states on free atoms' orbitals, made orthogonal by Löwdin's method, and our own script averages over energy, so counts and shares are approximate.", "A shell's centre is the mean energy of the middle 80% of its filled states, over all its element's atoms, and its marks are the means around their 10% and 90% points. Its count includes its share of the bonds, so a formally empty shell has one too.", "Energies are from the valence-band top, and states are counted down to −12 eV. A shell may have gaps between its marks, so its centre is a mean and needn't be a level. Weight in a distant band can pull a mark far out, and the centre too.", "The shares of the highest filled and the lowest empty state are means over any states that are degenerate with them. Those within 0.3 eV can differ, since a flatter band nearby can outweigh that state.", "The rest of the states lies in shells that aren't named, such as most elements' outer s, or in no orbital, as between the atoms. Most metals' empty p shells aren't projected on, so their neighbours' counts and shares take in part of that weight.", "The empty d shell of Ca is projected on for the shares, and not for the counts.", "The d shell of Ca is wide enough to take in part of the neighbours' states, so its weight in the filled states can be too high.", "The remaining notes are on the crystal's structure and ground state.", "The gap in r²SCAN is typically 20 to 30% too narrow, by our tests."], "caution": "Some of these results are doubtful; see the notes after them.", "structure": {"cell": {"a": 9.752, "b": 7.369, "c": 6.215, "beta": 101.65}, "sites": [["Ca", "4i", 0.1789, 0, 0.9661], ["C", "4g", 0, 0.3942, 0], ["C", "4i", 0.0695, 0, 0.4559], ["O", "4i", 0.0547, 0, 0.2492], ["O", "4i", 0.182, 0, 0.5917], ["O", "8j", 0.1122, 0.3182, 0.9818]], "relaxed_in": "r²SCAN", "starting_structure": "a calculated one from the Open Quantum Materials Database"}, "values": {"filled_shells": {"C 2p": {"electrons_per_atom": 1.8, "centre_eV": -6.27, "lower_mark_eV": -10.5, "upper_mark_eV": -2.8}, "O 2p": {"electrons_per_atom": 4.8, "centre_eV": -3.25, "lower_mark_eV": -6.9, "upper_mark_eV": -0.7}}, "shares_within_0.3_eV_of_the_valence_band_top_percent": {"O 2p": 84, "C 2p": 7, "Ca 3d": 2, "the rest": 7}, "shares_within_0.3_eV_of_the_conduction_band_bottom_percent": {"C 2p": 47, "O 2p": 44, "Ca 3d": 5, "the rest": 4}, "shares_of_the_highest_filled_state_percent": {"O 2p": 83, "C 2p": 8, "Ca 3d": 2, "the rest": 8}, "shares_of_the_lowest_empty_state_percent": {"C 2p": 47, "O 2p": 40, "Ca 3d": 9, "the rest": 4}}, "ground_state": {"method": "r²SCAN", "program": "our DFT code", "energy_above_hull_meV_per_atom": 70, "magnetic_order": "none"}, "notes_on_the_results": {"notes": ["What a shell has below the lowest energy that is counted, as in the 2s bands of N, O and F, is left out, so its count can be short. That limit may run through a band here, so the marks and centres of C 2p may depend on it."]}, "run_times": {"this_property": ["Our DFT code, r²SCAN single point with density of states, 2 runs (14 atoms, 100 k-points, 900-point k-mesh for the density of states): 20 s each on 16 vCPUs (AMD EPYC).", "Of these, the runs added for the analysis of the shells (methods run: r²SCAN) used 5.3 vCPU-minutes.", "Of these, the runs added for the analysis of the band edges (methods run: r²SCAN) used 5.3 vCPU-minutes.", "A calculation may also rest on runs that weren't added for it."]}}